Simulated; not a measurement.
{"fragment": "CH3OH", "formula": "CH4O", "covered_by": "PF3*, 4 in the cell, or 3.6 a nm²", "face": "Mo(110)", "about": "Part of a network of reactions for the thermal atomic layer deposition of Mo on itself. The slab was cut from the crystal at rev-vdW-DF2's lattice (a = 3.149 Å), and is 6.7 Å thick, with its lowest 50% of atoms held. In rev-vdW-DF2's tests of this slab with Cl, CO and an adatom, a finer k-mesh than the energies' moved an energy of adsorption by up to 0.03 eV (1.5%), a wider cell (where the site was the same) by 0.02 eV (0.8%), and more held layers by 0.02 eV (0.9%), where the percentages are of those energies' mean size. ", "method": "Plane-wave PAW DFT in our DFT code. rev-vdW-DF2 made the structures and vibrations, from starts that learned potentials proposed, and r²SCAN+rVV10, optB88-vdW and RPBE are single points on those structures. optB88-vdW is close kin to rev-vdW-DF2, so their agreement shows little. RPBE has no dispersion, so it binds large fragments too weakly, to the slab and to each other. A star marks what is adsorbed. Energies are electronic, with no zero-point energy unless they say so. PET-MAD ran with D3 dispersion. The slab is Mo64, with its lowest 32 atoms held, in a cell of 1.12 nm² by 25 Å, with a dipole correction. Its k-mesh is 2×2 shifted for structures and 3×3 for energies, which are extrapolated from a Gaussian smearing of 0.2 eV. Each energy had a search for lower electronic states. rev-vdW-DF2's also tested for a magnet, and the other methods have spin only where it found one. In a bond or a structure the slab's atoms are marked (s) and the layer's (l), and z is from the slab's highest atom under the layer alone. Atoms count as bonded within 1.22 times the sum of their covalent radii plus 0.1 Å, and hollows of different stacking aren't told apart. Wavenumbers are with the slab held still, so by the reduced mass the stretch of a bond to one of its atoms is too low, by up to about half where that atom is much the lighter. The layer is held still too, so the stretch of a heavy atom's bond to one of its light atoms can be several times too low. The layer's copies are spectators, and whatever the equation names is added to them. Every structure has that same count, which stay whole on the slab but are arranged anew, and its energy is taken against the layer alone, as its own search arranged it, which needn't be the lowest way. What is added can squeeze the spectators into the rest of a small cell, which can cost more than on a wide face at this coverage. Only a metal atom that is added, bare or in a complex, may bond to spectators, and not if one of its ligands is their like. Any other bond to one counts as another species, and so as another step. Whether such a layer would form, or last at a process's temperature, isn't tested here.", "the_layer_alone_in_rev-vdW-DF2": {"copies_by_their_bonds": {"P to 2 Mo": 4}}, "known_errors": ["Against 9 binding energies of H, O and small molecules on Ru, Rh and Ir, derived from measurements, the mean absolute error was 0.33 eV (29% of the mean size) in rev-vdW-DF2, 0.49 (43%) in r²SCAN+rVV10, 0.33 (29%) in optB88-vdW and 0.29 (25%) in RPBE. In rev-vdW-DF2, all of them were too strong. RPBE's error is mostly that of NH₃ and two alkanes, which it binds too weakly or not at all. In rev-vdW-DF2, 7 differences between them of over 0.2 eV (0.61 on average) were 25% off, and 100% had the right sign. So rev-vdW-DF2 missed our pass mark (0.2 eV and 25%, with differences under 50% off and 85% right in sign). Trends between faces are barely tested. No measured case had a halogen, a precursor or a large ligand, or was on Mo or a compound.", "That check is of clean faces. Among spectators only two values were checked, water's binding among O on Ru and CO's barrier to burning among O on Rh (with 0.44 of a layer, against the measured 0.5), and the mean absolute error was 0.18 eV (20% of the mean size) in rev-vdW-DF2, 0.33 (37%) in r²SCAN+rVV10, 0.18 (21%) in optB88-vdW and 0.27 (30%) in RPBE. These are too few for a pass.", "A lower arrangement may exist. A fragment that is no step's reactant has seldom had such a start.", "Of 161 random states and tops on covered faces, a search twice as long from another seed found one lower by over 0.1 eV for 29 (18%), by 1.12 eV at most, and only a higher one for 25. It found one for 1 of the 2 that had none.", "In 14 random cases with no spin in the narrower cells, VASP's r²SCAN+rVV10 gave the saddles' heights over their two ends within 0.008 eV of this program's on average (1.0% of their mean size), and 0.04 eV at worst."], "search": "The learned potential PET-MAD relaxed 72 starts, and then 32 changes to the lowest. Another learned potential relaxed the lowest again. DFT relaxed 5 of the proposed structures.", "reaction": "CH3OH(g) → CH3OH*", "its_energy_eV": {"covered": {"rev-vdW-DF2": -1.2, "r²SCAN+rVV10": -1.31, "optB88-vdW": -1.27, "RPBE": -0.43, "range": "0.88 eV, 84% of their mean size (0.11 eV without RPBE)", "signs": "agree"}, "clean": {"rev-vdW-DF2": -0.84, "r²SCAN+rVV10": -0.96, "optB88-vdW": -0.87, "RPBE": -0.27}}, "rise_from_the_clean_face_eV": {"rev-vdW-DF2": -0.36, "r²SCAN+rVV10": -0.34, "optB88-vdW": -0.4, "RPBE": -0.16, "range": "0.24 eV, 76% of their mean size (0.06 eV without RPBE)", "signs": "agree"}, "in_rev-vdW-DF2": {"bonded": "O to 1 Mo", "bonded_on_the_clean_face": "O to 1 Mo", "bonds_to_the_slab_Å": {"O5–Mo(s)": [2.17]}, "own_bonds_Å": {"C1–H2": 1.1, "C1–H3": 1.1, "C1–H4": 1.1, "C1–O5": 1.45, "O5–H6": 0.98}, "bader_charge_e": 0.07, "bader_charges_e": {"C1": 0.44, "H2": 0.03, "H3": 0.06, "H4": 0.06, "O5": -1.14, "H6": 0.63}, "work_function_eV": {"the_layer_alone": 5.43, "with_it": 5.14}, "wavenumbers_cm-1": "93 135 158 163 204 360 499 959 1101 1130 1360 1417 1425 1451 2960 3046 3061 3428", "to_the_nearest_spectators_Å": ["H6–F(l) 1.68", "H4–F(l) 2.60", "C1–F(l) 3.08"], "structure_Å": "C1 0.00 0.00 3.29; H2 -0.31 0.97 2.88; H3 -0.67 -0.29 4.11; H4 1.04 0.04 3.63; O5 -0.12 -0.99 2.23; H6 -0.45 -1.83 2.62; Mo(s) 0.00 -1.00 0.06; F(l) -1.15 -3.16 3.36; F(l) 2.86 -1.44 2.51; F(l) -3.06 -0.19 3.03"}, "run_times": ["a search for a fragment's layers with the learned potential PET-MAD (100 atoms): 1,724 s on 16 vCPUs (AMD EPYC).", "anneals by molecular dynamics, and relaxations with a learned potential, and not DFT (80 atoms): 136 s on one shared H100.", "relaxations with a learned potential, and not DFT, 2 runs (80 to 86 atoms): 2 to 3 s each on one shared H100.", "rev-vdW-DF2 relaxation of a slab in our DFT code, 9 runs (80 to 86 atoms): 126 to 570 s each on 16 vCPUs (AMD EPYC, Intel Xeon).", "rev-vdW-DF2 single point on a slab in our DFT code, with a search for lower electronic states, 5 runs (80 to 86 atoms): 33 to 463 s each on 16 vCPUs (AMD EPYC).", "a search for a fragment's poses with the learned potential PET-MAD (70 atoms): 112 s on 16 vCPUs (AMD EPYC).", "a search for a fragment's poses among spectators with the learned potential PET-MAD (86 atoms): 334 s on 16 vCPUs (AMD EPYC).", "r²SCAN+rVV10 single point on a slab in our DFT code, with a search for lower electronic states, 2 runs (80 to 86 atoms): 241 s each on 16 vCPUs (AMD EPYC).", "optB88-vdW single point on a slab in our DFT code, with a search for lower electronic states, 2 runs (80 to 86 atoms): 75 to 94 s each on 16 vCPUs (AMD EPYC).", "RPBE single point on a slab in our DFT code, with a search for lower electronic states, 2 runs (80 to 86 atoms): 65 to 70 s each on 16 vCPUs (AMD EPYC).", "rev-vdW-DF2 force constants of an adsorbate by finite differences in our DFT code (86 atoms): 976 s on 16 vCPUs (Intel Xeon)."]}